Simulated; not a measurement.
{"formula": "NiAu5Ga4", "space_group": "C2/m", "property": "Bader charges", "method": {"name": "r²SCAN, with Bader's analysis of the density", "program": "our DFT code", "known_error": "In our tests on over 100 crystals, our DFT code's and VASP's mean charges of an element differed by 0.01 e in the median, and by about 0.3 e at most, in perchlorates, where our DFT code's match a calculation with all the electrons."}, "notes": ["Sites are numbered by element in the order of the structure's list, and are given only where an element's atoms differ by 0.05 e or more.", "A Bader charge is not an oxidation state: in a salt it's usually smaller, and in an alloy it also counts how the atoms share the space.", "Our own script averages the atoms' charges, and gives any maximum of the density on a bond between two like atoms of a non-metal or metalloid to those atoms.", "Electrons between the atoms, as in an electride, count as an atom's unless the density has a maximum there.", "The values leave out spin–orbit coupling."], "values": {"mean_charges_e": {"Ni": -0.38, "Au": -0.42, "Ga": 0.62}, "charges_of_unlike_sites_e": {"Au1": -0.59, "Au2": -0.37, "Au3": -0.4, "Ga1": 0.66, "Ga2": 0.59}, "mean_basin_volumes_Å3": {"Ni": 13.6, "Au": 21.2, "Ga": 13.7}}, "structure": {"cell": {"a": 18.398, "b": 3.538, "c": 5.45, "beta": 100.67}, "sites": [["Ni", "2a", 0, 0, 0], ["Au", "2c", 0, 0, 0.5], ["Au", "4i", 0.2924, 0, 0.8749], ["Au", "4i", 0.3221, 0, 0.3946], ["Ga", "4i", 0.1177, 0, 0.2764], ["Ga", "4i", 0.4313, 0, 0.155]], "relaxed_in": "r²SCAN", "starting_structure": "a calculated one from the Alexandria database"}, "ground_state": {"method": "r²SCAN", "program": "our DFT code", "energy_above_hull_meV_per_atom": 30, "magnetic_order": "none"}, "run_times": {"this_property": ["Our DFT code, r²SCAN single point with Bader charges (10 atoms, 560 k-points): 22 s on 16 vCPUs (AMD EPYC)."]}}